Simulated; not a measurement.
{"formula": "EuRuO4", "space_group": "Pbcn", "property": "refractive index and optical absorption", "method": {"name": "r²SCAN by independent particles, moved to HSE06's gap, without excitons, local fields, phonons or spin–orbit coupling", "program": "dft", "known_error": "We have no test on magnets, and in our tests on 54 other crystals with direct gaps over 1.2 eV, it missed the refractive index measured below the gap by 3% on average."}, "notes": ["Spin–orbit coupling, which is left out, splits a partly filled f shell, and may change the gap and this spectrum markedly.", "The onsets share the error of HSE06's gap. In our one test on a magnet of a 4d or 5d metal HSE06's gap was about 2 eV wider than the measured one, and in 44 magnetic insulators of 3d metals it missed by 0.7 eV on average.", "Coordinates of k are in the reciprocal axes of the conventional cell.", "The remaining notes are on the crystal's structure and ground state.", "r²SCAN puts Eu's filled 4f levels too high, which narrows the gap of a compound of divalent Eu or closes it, and its volume can be 5% too small. It also binds trivalent Eu too weakly, by about 0.6 eV for each Eu atom beyond its usual error, in our test against measurement.", "Beside the open 4f shell of trivalent Ce, Eu or Yb, the gap in r²SCAN usually opens at the 4f levels, and was 4 to 8 times too narrow in our tests on five oxides.", "r²SCAN can choose the wrong magnetic order, or give one to a crystal that really has none."], "caution": "Some of these results are doubtful; see the notes after them.", "structure": {"cell": {"a": 5.184, "b": 12.388, "c": 5.055}, "sites": [["Eu", "4c", 0, 0.1645, 0.25], ["Ru", "4c", 0, 0.4293, 0.25], ["O", "8d", 0.2046, 0.4548, 0.564], ["O", "8d", 0.218, 0.3216, 0.1132]], "relaxed_in": "r²SCAN", "starting_structure": "a guess, made by putting other elements into another crystal's structure, and relaxing or resizing it with learned potentials"}, "values": {"refractive_index_at_long_wavelengths": 2.54, "electronic_permittivity": 6.45, "refractive_index_at_589_nm": 2.95, "refractive_index_at_589_nm_by_polarisation": {"along a": 3.16, "along b": 2.74, "along c": 2.95}, "birefringence_at_long_wavelengths": 0.096, "birefringence_at_589_nm": 0.427, "abbe_number": null, "onset_of_direct_absorption_at_1_per_μm_eV": 2.52, "onset_above_band_gap_eV": 0.0, "onset_of_direct_absorption_at_10_per_μm_eV": 2.52, "direct_absorption_at_589_nm_per_μm": 0, "efficiency_of_an_ideal_solar_cell_0.5_μm_thick_by_direct_absorption_percent": 12.2}, "ground_state": {"method": "r²SCAN", "program": "dft", "energy_above_hull_meV_per_atom": 0, "magnetic_order": "antiferromagnetic"}, "notes_on_the_results": {"notes": ["Every transition is moved up by 2.17 eV, which makes the least direct gap 2.52 eV, as in HSE06. That is also its band gap.", "The transition across r²SCAN's least direct gap, at a point near k = (0.45, 0, 0.04), is weak: its Kane energy 2|p|²/m is 0.03 eV, as a mean over polarisations (0.08 along a, 0.00 along b and 0.01 along c). Several states lie at each end, and the Kane energy is summed over those at one end. No transition at that point up to 3.0 eV higher has a mean Kane energy of 1 eV. But absorption is strong just above that gap, so the transition across the least direct gap doesn't describe the edge.", "The polarisations' onsets lie close together: their spread, from where one reaches 1 per μm to where all do, is 0.01 eV.", "Up to 10 eV, the mean ε₂, smoothed by 0.1 eV, has peaks of 9.1 at 2.6 eV, 7.0 at 3.9 eV, 5.9 at 5.9 eV and 7.0 at 9.2 eV.", "The mean index rises by 1.6717 from 656 to 486 nm, for an Abbe number of 1.2, which doesn't count, since the crystal absorbs at or near those wavelengths.", "Sunlight (AM1.5G) offers 6.0 mA/cm² above the band gap of 2.52 eV, of which a film 500 nm thick on a mirror, with no reflection at its front, absorbs 6.0. With only the radiative loss of a perfect absorber with that gap, a film's efficiency would be 12.2%. That is as uncertain as the absorption near the edge.", "The shift exceeds the gap that it corrects, so the strength of the absorption near the edge is uncertain. Where that absorption is strong, the index is uncertain too, even at long wavelengths. In a magnet one shift for all transitions is crude, and those within an ion's own shell, which colour many such crystals, are missing. r²SCAN misplaces the f levels of Eu, so the transitions from or to them are unreliable.", "HSE06 can hold up moments and open a false gap in a compound of a 4d or 5d metal that is really a metal, as many ruthenates and molybdates are.", "The remaining notes are on the crystal's structure and ground state.", "Its Eu has a moment of about 6 μB, which marks it as trivalent, or nearly so. The real trivalent ion has no moment in its ground state, since its orbital moment, which is left out here, cancels its spin. r²SCAN also puts its one empty majority-spin 4f level at or just above the Fermi level, which closes any real gap or makes it far too narrow.", "The ground state leaves out spin–orbit coupling, which is strong on Ru, and can change or remove the moments, and with them the order and any gap."]}, "run_times": {"this_property": ["HSE06 single point with band energies (24 atoms, 24 k-points, bands at 8 k-points, spin-polarised): 3.3 min on 16 vCPUs (Intel Xeon).", "r²SCAN single point with independent-particle optics (24 atoms, 150 k-points, 253 bands, k·p interpolation between the k-points, spin-polarised): 6.2 min on 16 vCPUs (Intel Xeon).", "r²SCAN single point with independent-particle optics (24 atoms, 150 k-points, 1 k-point for the optics, 96 empty bands, spin-polarised): 4.3 min on 16 vCPUs (Intel Xeon).", "Together these used 3.7 vCPU-hours."]}}